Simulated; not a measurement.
{"formula": "Ta2O5", "space_group": "Pmma", "property": "pair of antisites", "of": {"defect": "O and Ta on each other's sites", "charge": 0}, "method": {"name": "r²SCAN supercell, relaxed in a fixed cell", "program": "dft", "known_error": "It wasn't checked against measurement; in our tests larger cells changed it by up to 0.52 eV, and may change it by more where the two atoms aren't neighbours or leave their sites."}, "notes": ["Only the neutral defect was calculated, though in a crystal with a gap a charged one may cost less.", "An element's sites are numbered in the order in which the structure lists them.", "The values leave out spin–orbit coupling.", "The remaining notes are on the crystal's structure and ground state.", "The gap in r²SCAN is typically 20 to 30% too narrow, by our tests."], "caution": "The crystal's structure or ground state is in some doubt; see the notes after the results.", "structure": {"cell": {"a": 7.337, "b": 3.841, "c": 6.178}, "sites": [["Ta", "2a", 0, 0, 0], ["Ta", "2e", 0.25, 0, 0.4677], ["O", "2b", 0, 0.5, 0], ["O", "2e", 0.25, 0, 0.1238], ["O", "2f", 0.25, 0.5, 0.4335], ["O", "4i", 0.0644, 0, 0.6871]], "relaxed_in": "r²SCAN", "starting_structure": "a calculated one from the Materials Project"}, "values": {"energy_to_exchange_two_nearby_atoms_eV": null}, "ground_state": {"method": "r²SCAN", "program": "dft", "energy_above_hull_meV_per_atom": 43, "magnetic_order": "none"}, "notes_on_the_results": {"notes": ["Its energy isn't settled. The crystal itself has a lower form, into which the defect lets it relax. With both atoms back on their own sites, the supercell of 84 atoms relaxes to 17 meV per atom under the crystal, or 1.39 eV in all. There O has moved furthest, by 0.25 Å, and to within 0.1 Å the space group is C222_1. A pair that lies 1.59 eV above the cheapest fails a check. Of the 26 atoms over 5.0 Å away, it moves 6 by more than the 0.5 Å that is allowed. The largest such move is O's 1.29 Å, so the supercell may be too small for it, or the crystal unstable. The crystal itself has a lower form, into which the defect lets it relax. With both atoms back on their own sites, the supercell of 84 atoms relaxes to 18 meV per atom under the crystal, or 1.50 eV in all. There O has moved furthest, by 0.51 Å, and to within 0.1 Å the space group is Pbam. In a supercell of 84 atoms that repeats every 10.3 Å, the calculation gave 8.33 eV for the exchange of O4–Ta1 (1.99 Å). The swap is set against the supercell relaxed without it, which lies 1.39 eV under the undistorted crystal. A lone swap's energy in this crystal may be very different, so nothing here counts as a value. A learned potential (PET-OMat) finds the crystal itself ready to distort, as DFT does, so DFT started from the undistorted crystal. Other minima weren't looked for, and one may be lower. O4–Ta2 (1.92 Å), O1–Ta1 (1.92 Å), O3–Ta2 (1.93 Å), O2–Ta2 (2.12 Å), O2–Ta1 (1.99 Å), O3–Ta1 (3.77 Å), O4–Ta2 (2.50 Å) and O3–Ta1 (4.39 Å) don't count, since on relaxing one of the two atoms goes back to its own site, or to another site of its element, or a like atom takes the site that it left. But the exchange of O3–Ta2 (1.93 Å) then leaves another defect, with an atom of O 1.5 Å from the nearest O site. That takes only about 0.2 eV, on the relaxation's k-points and with no further check, so the crystal may disorder more easily than its swap suggests.", "The remaining notes are on the crystal's structure and ground state.", "The crystal lies 43 meV per atom above another structure of this formula, one built by analogy with a form of Nb₂O₅, in space group C2/c.", "Another structure of this formula, one from the Materials Project in space group C2/m, lies 29 meV per atom below the crystal."]}, "run_times": {"this_property": ["The learned potential PET-OMat, relaxations of a supercell with an antisite pair, 2 runs (84 atoms): 2.4 min (9 defect positions) and 2.7 min (8 defect positions) on 16 vCPUs.", "r²SCAN relaxation in a fixed cell, 19 runs (84 atoms, 9 k-points): from 55 s (9 steps) to 4.8 min (46 steps) on 16 vCPUs, summing to 55 min.", "r²SCAN single point, 38 runs (84 atoms): from 35 s (18 k-points) to 75 s (9 k-points, spin-polarised) on 16 vCPUs (AMD EPYC), summing to 34 min.", "r²SCAN single point, 2 runs (14 atoms): 9 s (54 k-points) and 25 s (108 k-points) on 4 vCPUs (AMD EPYC).", "Together these used 25 vCPU-hours.", "Its runs, timed or not, include those on the perfect crystal."]}}